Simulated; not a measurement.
{"formula": "Ba2RhPt", "space_group": "R3m", "property": "Bader charges", "method": {"name": "r²SCAN+rVV10, with Bader's analysis of the density", "program": "our DFT code", "known_error": "In our tests on over 100 crystals, our DFT code's and VASP's mean charges of an element differed by 0.01 e in the median, and by about 0.3 e at most, in perchlorates, where our DFT code's match a calculation with all the electrons."}, "notes": ["A Bader charge is not an oxidation state: in a salt it's usually smaller, and in an alloy it also counts how the atoms share the space.", "Our own script averages the atoms' charges, and gives any maximum of the density on a bond between two like atoms of a non-metal or metalloid to those atoms.", "Electrons between the atoms, as in an electride, count as an atom's unless the density has a maximum there.", "The values leave out spin–orbit coupling.", "The remaining notes are on the crystal's structure and ground state.", "r²SCAN+rVV10 can give a metal moments that are too large, or that the real one lacks, and can choose the wrong order."], "caution": "The crystal's structure or ground state is in some doubt; see the notes after the results.", "structure": {"cell": {"a": 4.457, "c": 25.316}, "sites": [["Ba", "3a", 0, 0, 0], ["Ba", "3a", 0, 0, 0.1595], ["Rh", "3a", 0, 0, 0.413], ["Pt", "3a", 0, 0, 0.7465]], "relaxed_in": "r²SCAN+rVV10", "starting_structure": "a calculated one from the Alexandria database"}, "values": {"mean_charges_e": {"Ba": 0.92, "Rh": -0.72, "Pt": -1.12}, "mean_basin_volumes_Å3": {"Ba": 45.8, "Rh": 25.4, "Pt": 28.2}}, "ground_state": {"method": "r²SCAN+rVV10", "program": "our DFT code", "energy_above_hull_meV_per_atom": 22, "magnetic_order": "ferromagnetic", "kind_of_order_is_decided_in_this_method": false}, "notes_on_the_results": {"notes": ["The remaining notes are on the crystal's structure and ground state.", "The crystal's relaxation began in space group Cm with 4 atoms in the primitive cell, and ended within 0.03 Å of the higher symmetry of space group R3m.", "The magnetic order is undecided, since no order with opposed spins was tried."]}, "run_times": {"this_property": ["Our DFT code, r²SCAN+rVV10 single point with Bader charges (4 atoms, 1,575 k-points, spin-polarised): 1.7 min on 16 vCPUs (AMD EPYC)."]}}